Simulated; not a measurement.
{"formula": "Ag2Au", "space_group": "Immm", "property": "electric field gradients and quadrupole couplings", "method": {"name": "r²SCAN", "program": "dft", "known_error": "These runs use's own PAW data, which differ from the ground state's."}, "notes": ["The gradients are for atoms at rest. Vzz is the tensor's principal value of largest size. A coupling is the size of eQVzz/h, for the isotope's tabulated quadrupole moment Q (Stone, IAEA, INDC(NDS)-0833, 2021).", "Spin–orbit coupling is left out, which can move the gradients at and beside Au. In our tests it moved some heavy elements' by next to nothing, and Bi's in Bi₂Se₃ by over half."], "caution": "Some of these results are doubtful; see the notes after them.", "values": {"sites": {"Ag": {"Vzz_1e21_V_per_m2": 1.5, "asymmetry": 0.26}, "Au": {"Vzz_1e21_V_per_m2": -6.63, "asymmetry": 0.38, "Vzz_axis": "along a (towards a neighbouring Au)", "isotope": "197Au", "quadrupole_coupling_size_MHz": 87.7, "highest_NQR_line_MHz": 44.9}}}, "structure": {"cell": {"a": 2.883, "b": 4.149, "c": 8.702}, "sites": [["Ag", "4i", 0, 0, 0.3332], ["Au", "2a", 0, 0, 0]], "relaxed_in": "r²SCAN", "starting_structure": "a calculated one from the Alexandria database"}, "ground_state": {"method": "r²SCAN", "program": "dft", "energy_above_hull_meV_per_atom": 0, "magnetic_order": "none"}, "notes_on_the_results": {"notes": ["By Löwdin's projections in the DFT code, Au's d orbitals hold 9.80 electrons, and dxy + dx²−y² − (dxz + dyz)/2 − dz² is +0.02, with z along the axis of Vzz. These counts move charge from anions to cations, so they compare only between sites with like neighbours, and to about 0.03 electron. A positive imbalance makes Vzz more positive, but uneven p orbitals, which aren't counted, often outweigh it.", "The gradient at Au is less sure than the known error says. Those of linear gold(I) were 11 to 38% too small, and those of square-planar gold(III) up to 1.9 mm/s off, most of all where the measured one is near zero.", "At Ag, a coarser mesh of k-points may change the gradient by up to a quarter, or by 0.04 × 10²¹ V/m² where it is small."]}, "run_times": {"this_property": ["r²SCAN single point with electric field gradients (3 atoms, 19,773 k-points): 1.8 min on 4 vCPUs (Intel Xeon).", "r²SCAN single point with electric field gradients on a coarser k-mesh as a check (3 atoms, 8,192 k-points): 42 s on 4 vCPUs (Intel Xeon).", "r²SCAN single point (3 atoms, 4,320 k-points): 18 s on 4 vCPUs (AMD EPYC).", "Together these used 11 vCPU-minutes."]}}